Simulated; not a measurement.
{"formula": "Mg3Al2Si3O12", "space_group": "Ia-3d", "property": "relaxed structure and ground state", "method": {"name": "r²SCAN0", "program": "dft", "in_general": "The crystal is relaxed with density functional theory in a plane-wave PAW code, using r²SCAN0, a hybrid of r²SCAN with a quarter of exact exchange, with spin. DFT starts from a learned potential's guess (PET-MAD or PET-OMat) where that lies near the starting structure, and from the starting structure too where the guess goes far. A few collinear magnetic orders are tried wherever a moment survives, and the relaxation keeps the starting symmetry unless such an order lowers it. All this is at 0 K, for perfectly ordered crystals, without zero-point energy, spin–orbit coupling, a Hubbard U or long-range dispersion forces. Here r²SCAN relaxes each crystal first and searches its magnetic orders. r²SCAN0 then relaxes it again on a coarser k-mesh, and its energy is corrected to the usual mesh by the change that r²SCAN shows between the two. In HSE06, where we tested it, that leaves an error of about 2 meV per atom in an insulator, and up to 20 in a metal. Where both functionals give a crystal no moments and a gap of over 0.15 eV, and r²SCAN shows that the coarser mesh displaces its structure, that is corrected in the same way."}, "structure": {"cell": {"a": 11.379}, "sites": [["Mg", "24c", 0.125, 0, 0.25], ["Al", "16a", 0, 0, 0], ["Si", "24d", 0.375, 0, 0.25], ["O", "96h", 0.033, 0.5506, 0.3467]], "relaxed_in": "r²SCAN0", "starting_structure": "a measured one from the Crystallography Open Database", "before_relaxation": {"space_group": "Ia-3d", "cell": {"a": 11.454}, "sites": [["Mg", "24c", 0.125, 0, 0.25], ["Al", "16a", 0, 0, 0], ["Si", "24d", 0.375, 0, 0.25], ["O", "96h", 0.0329, 0.5503, 0.3467]]}}, "values": {"volume_Å3_per_atom": 9.21, "density_g_per_cm3": 3.63, "formation_energy_eV_per_atom": -3.177, "band_gap_eV": 8.54, "least_direct_gap_eV": 8.59, "magnetic_order": "none"}, "measured": ["Measured at 300 K: a = 11.454 Å (Pavese et al., American Mineralogist 80, 457, 1995; COD 9001685). The relaxed volume is 1.9% smaller. In the measured cell, the relaxed fractional coordinates put every atom within 0.01 Å of its measured place."], "notes_on_the_results": {"notes": ["Relaxed Mg₃Al₂Si₃O₁₂: space group Ia-3d, 80 atoms in the primitive cell, 9.21 Å³ per atom, 3.63 g/cm³", "Neighbours: Mg has 8 O (4 at 2.19 and 4 at 2.32 Å). Al has 6 O at 1.87 Å [AlO₆ octahedron]. Si has 4 O at 1.62 Å [SiO₄ tetrahedron, angles 100 to 115°]. O has 1 Si at 1.62 Å, 1 Al at 1.87 Å (Si–O–Al 131°) and 2 Mg at 2.19 and 2.32 Å. The shortest Mg–Si distance is 2.84 Å, Mg–Al 3.18 Å, Al–Si 3.18 Å, Mg–Mg 3.48 Å and Si–Si 3.48 Å.", "Formation energy: −3.177 eV per atom, from hcp Mg (space group P6_3/mmc), fcc Al (space group Fm-3m), Si (space group Fd-3m) and O₂ molecules.", "Magnetism: no moments.", "r²SCAN had relaxed the crystal to 9.38 Å³ per atom.", "Band gap (r²SCAN0): 8.54 eV, indirect, from H to Γ. The least direct gap is 8.59 eV, at Γ. On this structure r²SCAN's gap is 6.23 eV, and its least direct gap is 6.28 eV."]}, "run_times": {"this_calculation": ["The learned potential PET-MAD, first guess at the structure, which DFT may not use (80 atoms): 13 s on 4 vCPUs (Intel Xeon).", "r²SCAN single point, 3 runs (80 atoms): from 9 s to 29 s (both of those: 4×4×4 k-mesh) on 16 vCPUs, summing to 48 s.", "r²SCAN single point (80 atoms, 2×2×2 k-mesh): 13 s on 4 vCPUs (AMD EPYC).", "r²SCAN relaxation (80 atoms, 3×3×3 k-mesh, 5 steps): 9 s on 16 vCPUs (AMD EPYC).", "r²SCAN0 relaxation (80 atoms, 2×2×2 k-mesh, 6 steps): 93 s on 16 vCPUs (AMD EPYC).", "r²SCAN single point with band energies, 3 runs (80 atoms, 3×3×3 k-mesh): from 12 s (bands at 11 k-points) to 36 s (bands at 22 k-points) on 16 vCPUs, summing to 65 s.", "r²SCAN0 single point (80 atoms, 2×2×2 k-mesh): 21 s on 16 vCPUs (AMD EPYC).", "Together these used 65 vCPU-minutes."]}}